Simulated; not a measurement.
{"formula": "PdGe", "space_group": "Pnma", "property": "relaxed structure and ground state", "method": {"name": "r²SCAN", "program": "VASP 6.6.1", "in_general": "The crystal is relaxed with density functional theory in VASP, a plane-wave PAW code, using r²SCAN, a meta-GGA functional, with spin. DFT starts from a learned potential's guess (PET-MAD or PET-OMat) where that lies near the starting structure, and from the starting structure too where the guess goes far. A few collinear magnetic orders are tried wherever a moment survives, and the relaxation keeps the starting symmetry unless such an order lowers it. All this is at 0 K, for perfectly ordered crystals, without zero-point energy, spin–orbit coupling, a Hubbard U or long-range dispersion forces. VASP gives the energies, forces and stresses, and our own optimiser moves the atoms and the cell, with the stress corrected for the finite cutoff."}, "structure": {"cell": {"a": 5.783, "b": 3.562, "c": 6.268}, "sites": [["Pd", "4c", 0.0034, 0.25, 0.191], ["Ge", "4c", 0.1856, 0.25, 0.5785]], "relaxed_in": "r²SCAN", "starting_structure": "a measured one from the Crystallography Open Database", "before_relaxation": {"space_group": "Pnma", "cell": {"a": 5.782, "b": 3.481, "c": 6.259}, "sites": [["Pd", "4c", 0.005, 0.25, 0.188], ["Ge", "4c", 0.19, 0.25, 0.575]]}}, "values": {"volume_Å3_per_atom": 16.14, "density_g_per_cm3": 9.21, "formation_energy_eV_per_atom": -0.423, "cohesive_energy_eV_per_atom": 4.4, "band_gap_eV": 0.0, "magnetic_order": "none"}, "measured": ["Measured at an unlisted temperature: a = 5.782 Å, b = 3.481 Å and c = 6.259 Å (Zeitschrift für Metallkunde 41, 358, 1950; COD 1541126). The relaxed volume is 2.5% larger. In the measured cell, the relaxed fractional coordinates put every atom within 0.04 Å of its measured place."], "notes_on_the_results": {"notes": ["Relaxed PdGe: space group Pnma, 8 atoms in the primitive cell, 16.14 Å³ per atom, 9.21 g/cm³", "Neighbours: Pd has 6 Ge at 2.50 to 2.65 Å and 4 Pd at 2.98 Å. Ge has 6 Pd at 2.50 to 2.65 Å and 2 Ge at 2.96 Å.", "Formation energy: −0.423 eV per atom, from fcc Pd (space group Fm-3m, ferromagnetic in r²SCAN, unlike the real metal; the moments lower it by about 10 meV per atom) and Ge (space group Fd-3m).", "Cohesive energy: 4.40 eV per atom, from free atoms. The elements' own are Pd 4.09, Ge 3.87. These all leave out spin–orbit coupling, which usually lowers a free atom's energy more than a bound one's, and so would probably lower the crystal's cohesive energy by up to about 0.06 eV per atom.", "Magnetism: no moments. No lower state came from starting with parallel spins.", "Band gap (r²SCAN): none, so it is a metal. Its electrons could fill whole bands, but these overlap the next by at least 1.98 eV. The density of states at the Fermi level, averaged over about 0.1 eV, is 0.26 per eV per atom."]}, "run_times": {"this_calculation": ["VASP, r²SCAN single point, 3 runs (8 atoms, light settings): from 98 s (54 k-points, spin-polarised) to 4.4 min (200 k-points, spin-polarised) on 4 vCPUs (AMD EPYC), summing to 9.3 min.", "VASP, r²SCAN single point (8 atoms, 360 k-points): 90 s on 16 vCPUs (AMD EPYC).", "The learned potential PET-OMat, finite-difference Hessian to precondition DFT's relaxation, 2 runs (8 atoms): 7 to 16 s each on 4 vCPUs.", "VASP, r²SCAN relaxation, 2 runs (8 atoms, 3 steps): 2.7 min (160 k-points) and 4.8 min (360 k-points) on 16 vCPUs.", "VASP, r²SCAN single point with band energies (8 atoms, 350 k-points, bands at 176 k-points): 4.1 min on 16 vCPUs (Intel Xeon).", "Together these used 4.1 vCPU-hours."]}}